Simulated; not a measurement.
{"material": "amorphous Si₅₅Sr₂₄Na₂₁ oxide", "nominal_atomic_percent": {"Na": 8.59, "O": 59.1, "Si": 22.49, "Sr": 9.82}, "how_its_cells_were_made": "The learned potential PET-MAD-S 1.6 cooled 6 melts of about 98 atoms (starting temperature 3600 to 4200 K) at 79 to 92 K/ps, with its pressure corrected to DFT's, to 45% of their starting temperature, and then to 300 K in a few ps. VASP, in r²SCAN+rVV10 without spin, then relaxed each glass's atoms and volume at 0 K. Springs kept the hot anions from pairing. So fast a quench leaves more disorder than a real glass has, and the composition may really crystallise or unmix.", "cells": 6, "density": {"method": "The volume that VASP's r²SCAN+rVV10 gave after the learned potential's quench.", "known_error": "It was 4% from the measured density (root mean square) in 45 oxide glasses and dense films.", "g_per_cm3": 3.02}, "thermal_conductivity": {"method": "Calculated by the harmonic theory of Allen and Feldman, in r²SCAN+rVV10 without spin, by our plane-wave PAW DFT code. That relaxed each cell's atoms again at its volume, to 0.003 eV/Å, and found its force constants by perturbation theory, at 500 eV and Γ. They were interpolated to 4×4×4 wavevectors, with the long-ranged forces of the Born charges. A mode's diffusivity sums its couplings to the others by the heat flux, and we gave that sum's delta function a Gaussian's standard deviation of 1.2 to 1.3 meV, which is four spacings of the lower half of the modes. The modes have Bose–Einstein statistics, and the structure is frozen at every temperature. Anharmonicity, the long free paths of sound waves, any electrons' heat and a film's interfaces are left out.", "known_error": "It usually reads low, and it failed its check on films. For about 55 bulk oxide glasses at room temperature, it gave a median 0.8 of the measured value, and 0.65 to 1.1 for eight in ten. About a quarter of those were measured as diffusivities, which we multiplied by our own heat capacities. For 19 oxide and nitride films the median was 0.8 too, but that range was 0.5 to 1.6, and it predicted the changes between one laboratory's films no better than assuming none. In–Zn and In–Ga–Zn oxides read 0.45 to 0.75, and no oxide of Hf or Zr could be checked. Other temperatures are nearly unchecked, and the cold values can be much lower still, as Si₃N₄'s was at 100 K.", "numerical_tests": "In tests on three to fourteen oxide cells each, other k-points, a higher cutoff or HSE06 moved the value at 300 K by under 2%. Twice the atoms moved Al₂O₃'s by 2%, and SiO₂'s by −1 ± 8%. VASP's force constants, with our own sum, agreed within 3% in two cells.", "at_300_k_w_per_m_k": 0.624, "its_standard_error_over_the_cells": 0.02, "by_cell_at_300_k_w_per_m_k": {"1": 0.652, "2": 0.639, "3": 0.548, "4": 0.596, "5": 0.69, "6": 0.622}, "thermal_diffusivity_at_300_k_mm2_per_s": 0.321, "by_temperature_w_per_m_k": {"100 K": 0.373, "150 K": 0.475, "200 K": 0.542, "250 K": 0.589, "300 K": 0.624, "400 K": 0.673, "500 K": 0.705, "600 K": 0.725}}, "minimum_thermal_conductivity": {"method": "Cahill and Pohl's formula, for comparison, with the speeds of sound from Voigt's averages of VASP's r²SCAN+rVV10 elastic constants. For those a learned potential proposed how the ions follow a strain.", "known_error": "For about 75 oxides and nitrides, the value at 300 K was a median 1.0 times the measured one, and 0.7 to 1.6 for eight in ten. Such cells' Young's moduli average about a fifth under the measured ones, so the speeds are probably a tenth low.", "longitudinal_and_transverse_speeds_km_per_s": [4.99, 2.78], "at_300_k_w_per_m_k": 0.89, "at_high_temperature_w_per_m_k": 0.99}, "thermodynamics": {"method": "Our harmonic sums over the same r²SCAN+rVV10 modes of our DFT code, at constant volume.", "known_error": "They weren't checked against measurements. They leave out anharmonicity, expansion, the glass transition and the configurational entropy.", "heat_capacity_j_per_g_k": {"100 K": 0.286, "150 K": 0.411, "200 K": 0.506, "250 K": 0.582, "300 K": 0.643, "400 K": 0.732, "500 K": 0.79, "600 K": 0.829}, "vibrational_entropy_at_300_k_j_per_k_and_mole_of_atoms": 18.7, "zero_point_energy_mev_per_atom": 85.0}, "vibrations": {"method": "Our sums over the same harmonic r²SCAN+rVV10 modes and Allen–Feldman diffusivities of our DFT code, with the cells pooled. A participation ratio is 1 where all atoms share a mode's energy equally.", "known_error": "They weren't checked against measurements. In four cells of various glasses, VASP's wavenumbers agreed within about 5 cm⁻¹ (root mean square). So small a cell describes the lowest band poorly, and overstates a localised mode's participation ratio.", "columns": ["per cent of the modes", "their mean diffusivity in mm²/s", "per cent of the conductivity at 300 K", "their mean participation ratio at Γ", "per cent of the infrared intensity at Γ, by the Born charges of every cell"], "by_wavenumber_per_cm": {"0 to 100": [9.7, 0.633, 27.8, 0.27, 0.9], "100 to 200": [18.6, 0.4, 32.7, 0.33, 4.4], "200 to 300": [14.3, 0.272, 15.9, 0.38, 5.2], "300 to 400": [11.4, 0.203, 8.5, 0.35, 4.5], "400 to 500": [11.4, 0.222, 8.0, 0.39, 10.5], "500 to 600": [5.4, 0.155, 2.3, 0.3, 3.3], "600 to 700": [4.1, 0.12, 1.0, 0.24, 2.9], "700 to 800": [4.8, 0.136, 1.2, 0.19, 6.2], "800 to 900": [2.3, 0.042, 0.1, 0.09, 6.3], "900 to 1000": [7.1, 0.135, 1.0, 0.16, 25.6], "1000 to 1100": [8.5, 0.183, 1.2, 0.18, 24.6], "1100 to 1200": [2.5, 0.228, 0.4, 0.11, 5.5], "1200 to 1300": [0.1, 0.083, 0.0, 0.02, 0.2]}}, "dielectric_response": {"method": "Perturbation theory in r²SCAN+rVV10 by our DFT code, on a shifted 2×2×2 mesh, with the ions' part from the harmonic modes at Γ. One soft mode can dominate that part in a cell, so these are medians over every cell.", "known_error": "These weren't themselves checked against measurements. In 356 oxide cells both constants were a median 2% above those of a method in VASP, whose static constant erred by about 25% against measured oxides. That one was 1.6 to 1.8 times too high for five of nine films with much La or Zr, and only 0.4 to 0.6 of the four highest measured constants, those of Nb₂O₅, SrTa₂O₆, LaLuO₃ and a bismuth borate.", "electronic_dielectric_constant": 2.47, "static_dielectric_constant": 7.44, "mean_born_charges_e": {"Na": 1.08, "O": -1.69, "Si": 2.99, "Sr": 2.39}}, "run_times": ["r²SCAN+rVV10 relaxation, perturbation theory with a field and Allen–Feldman sums in our DFT code, 6 runs (96 to 104 atoms): 393 to 574 s each on 16 vCPUs (AMD EPYC)."]}